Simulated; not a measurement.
{"formula": "RbCeMnS3", "space_group": "Cmcm", "property": "Bader charges", "method": {"name": "r²SCAN+rVV10, with Bader's analysis of the density", "program": "our DFT code", "known_error": "In our tests on over 100 crystals, our DFT code's and VASP's mean charges of an element differed by 0.01 e in the median, and by about 0.3 e at most, in perchlorates, where our DFT code's match a calculation with all the electrons."}, "notes": ["A Bader charge is not an oxidation state: in a salt it's usually smaller, and in an alloy it also counts how the atoms share the space.", "Our own script averages the atoms' charges, and gives any maximum of the density on a bond between two like atoms of a non-metal or metalloid to those atoms.", "The remaining notes are on the crystal's structure and ground state.", "r²SCAN leaves the 4f electron of trivalent Ce at the Fermi level, which can make an insulator a metal. A partly filled 4f shell has several states in r²SCAN, and a calculation can end in one that is up to 0.1 eV per atom above the lowest.", "Beside the open 4f shell of trivalent Ce, Eu or Yb, the gap in r²SCAN+rVV10 usually opens at the 4f levels, and was 4 to 8 times too narrow in our tests on five oxides.", "r²SCAN+rVV10 can choose the wrong magnetic order, or give one to a crystal that really has none."], "values": {"mean_charges_e": {"Rb": 0.83, "Ce": 1.86, "Mn": 1.12, "S": -1.27}, "mean_basin_volumes_Å3": {"Rb": 28.5, "Ce": 20.2, "Mn": 13.5, "S": 34.4}}, "structure": {"cell": {"a": 4.171, "b": 14.301, "c": 11.089}, "sites": [["Rb", "4c", 0, 0.2592, 0.25], ["Ce", "4a", 0, 0, 0], ["Mn", "4c", 0, 0.5371, 0.25], ["S", "4c", 0, 0.9455, 0.25], ["S", "8f", 0, 0.3758, 0.5699]], "relaxed_in": "r²SCAN+rVV10", "starting_structure": "a calculated one from the Alexandria database"}, "ground_state": {"method": "r²SCAN+rVV10", "program": "our DFT code", "energy_above_hull_meV_per_atom": 31, "magnetic_order": "antiferromagnetic"}, "run_times": {"this_property": ["Our DFT code, r²SCAN+rVV10 single point with Bader charges (24 atoms, 60 k-points, spin-polarised): 3.1 min on 16 vCPUs (Intel Xeon)."]}}